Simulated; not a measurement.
{"title": "Dissociative adsorption, on bare Si(100), with buckled dimers (p(2×2)): Sn(NMe₂)₄ dissociates at its bond to NMe₂", "sort": "dissociative adsorption", "process": "Steps of this sort occur in chemical vapour and atomic layer deposition. These molecules and this surface are one of many combinations that were calculated for comparison, and need not be a working process.", "equation": "Sn(NMe₂)₄ → Sn(NMe₂)₃* + NMe₂*", "notation": "A star marks what is bound to the surface. NMe₂ is dimethylamido.", "surface": "bare Si(100), with buckled dimers (p(2×2))", "molecules": ["Sn(NMe₂)₄, tetrakis(dimethylamido)tin (TDMASn)"], "series": [{"series": "on several surfaces: Sn(NMe₂)₄ dissociates at its bond to NMe₂", "what_changes": "the surface", "here": "bare Si(100), with buckled dimers (p(2×2))"}, {"series": "on bare Si(100), with buckled dimers (p(2×2)): M(NMe₂)₄ dissociates at its bond to NMe₂", "what_changes": "the central atom M", "here": "Sn"}], "method": {"slab": "The slab was cut from the bulk crystal, with 7 atomic layers and an H-capped back. The lowest 2 layers and their H are held. The cell has r²SCAN+rVV10's own lattice constants. The p(2×2) buckling stands in for the real face's closely related c(4×2). For this record DFT relaxed all but the 32 held atoms of the slab's 72 (Si₅₆H₁₆), in a periodic cell of 10.87 by 10.87 Å at 90° (1.18 nm²) that is 30 Å high. Any DFT that went into making the slab beforehand, as for its lattice constants, was done in our DFT code, another plane-wave PAW code.", "dft": "Plane-wave PAW DFT in VASP 6.6.1, with a cutoff of 500 eV, a 2×2 mesh of k-points shifted from Γ by 0.5 and 0.5 of a step, Gaussian smearing of 0.01 eV and a dipole correction. Each gas is one molecule in a box, at the same cutoff. The PAW datasets are VASP's C_GW_new, H_GW, N_GW_new, Si and Sn_d, whose projectors are applied in real space on slabs. Structures were converged on r²SCAN+rVV10's own forces, to 0.03 eV/Å unless a doubt says otherwise, by our optimiser, in which a learned potential only chooses the next point, or for some of this step's minima by a preconditioned L-BFGS on DFT's forces alone. Each energy is then a single point from a fresh start, with its total moment held at a whole number. Where a closed shell on a slab had orbitals that polarise easily, or a narrow gap, a start with opposed moments was tried too, and a triplet if that won, if the gap was narrow or, in r²SCAN+rVV10, if one atom had filled and empty levels close together. A molecule with a small gap was tried at other total moments. Other methods began from r²SCAN+rVV10's moments, and on a slab kept an open shell's total. The lowest state is given, and that search can miss a lower one. The values in HSE06-D3(BJ), rev-vdW-DF2 and RPBE are such single points on r²SCAN+rVV10's structures, and not those methods' own minima or saddles. RPBE has no dispersion term, so can put a state that dispersion binds, as it does a large adsorbed molecule, far too high. Short launches in RPBE start each run, seed its spins, and print the charges of r²SCAN+rVV10's orbitals, which they then hold still. Their energies and forces, of which VASP can warn, aren't used.", "search": "Paths were searched with the potential PET-MAD (PET-MAD-S 1.6, learned from r²SCAN without spin), with D3(BJ) added. From 8 choices of reacting atoms it relaxed 160 poses with the bonds half made, tried to climb from 32 of them to saddles, and drove the bonds from 20 other starts, and found 6 paths, repeats included. The choices were of these sorts: with the molecule's Sn brought to a Si atom bonded to three Si, and its N to a Si atom bonded to three Si, across the bond between those; with the molecule's Sn brought to a Si atom bonded to three Si, and its N to a Si atom bonded to three Si. A second learned potential made 170 further searches for saddles and relaxed 200 poses of the adsorbed gas. One of the lowest paths was then tried in DFT. A lower path, or another reaction altogether, may exist. Any barrier between the gas and the path's start wasn't searched for in DFT."}, "known_errors": ["This sort of step missed our check against measurements. Against 2 measured activation energies of water's and methanol's sticking on Si(001), with zero-point terms added, r²SCAN+rVV10 was off by 0.45 eV on average (123% of their mean size), and too low in each. On the same structures the error was 0.27 eV (74%) in HSE06-D3(BJ), 0.33 eV (92%) in rev-vdW-DF2, 0.15 eV (40%) in RPBE. An apparent activation energy of sticking is only a rough measure of the saddle's energy from the gas. No precursor was checked. These checks, and any counts of repeated searches, are from calculations in our DFT code, another code. On our DFT code's structures for 81 cases, VASP's barriers and energies differed from that code's by a mean 0.016 eV in r²SCAN+rVV10 (1.4% of their mean size), by 0.009 eV or less in HSE06-D3(BJ) and RPBE (under 1%), and by 0.031 eV in rev-vdW-DF2 (3%). In the 38 quickest of 64 cases that were repeated whole, r²SCAN+rVV10's values differed by a median 0.013 eV (1%). But three of those searches ended with another path or site, and had values up to fourfold, or 1.5 eV, apart.", "In 97 random steps of this kind, searched with one potential, a second search with twice the tries found a path more than 0.1 eV lower, or one with no barrier, in 16, where barriers averaged 0.9 eV. Three slower ones hadn't ended, and neither search can find a mechanism that wasn't among its routes.", "In our DFT code, a finer k-mesh moved barriers and reaction energies by under 0.01 eV on average (under 1%), and by 0.17 eV at most.", "Energies are electronic ones, extrapolated to no smearing, with no zero-point, thermal or entropy terms and no spin–orbit coupling. They hold for this slab and coverage, and the slab's size wasn't varied for this case."], "doubts": ["Some of these results are doubtful; see the notes after them."], "reacting_bonds": {"site_and_mechanism": "with the molecule's Sn brought to a Si atom bonded to three Si, and its N to a Si atom bonded to three Si, across the bond between those", "bonds_to_form": ["Sn73–Si50", "N84–Si53"], "bonds_to_break": ["Sn73–N84"], "bonds_free_to_break_or_stay": ["Si50–Si53"]}, "outcome": "No barrier was found along this path. DFT followed it downhill to the reacted state. It starts 0.71 eV below the reactants apart, with the gas's nearest atom 3.2 Å from one of the surface's. The gas can also stay whole, as the adsorbed complex, and the barrier from that is unknown.", "values": [{"quantity": "barrier from the path's start to its end", "definition": "No saddle was found, in r²SCAN+rVV10. The other methods didn't test that.", "eV": {"r²SCAN+rVV10": 0.0}}, {"quantity": "adsorption energy", "definition": "The energy of the adsorbed complex less that of the reactants apart. It's negative where the gas binds, before it reacts. Places near the reacting sites were searched, and DFT also began from the lowest pose of a separate search over the whole face.", "eV": {"r²SCAN+rVV10": -2.09, "HSE06-D3(BJ)": -2.15, "rev-vdW-DF2": -1.99, "RPBE": 0.12}, "agreement": "The slab's 3 methods with dispersion agree on the sign, and span 0.16 eV, or 8% of r²SCAN+rVV10's value. RPBE, without dispersion, has the opposite sign to r²SCAN+rVV10."}, {"quantity": "reaction energy", "definition": "The energy of the path's end less that of the reactants apart. It's negative where the step releases energy. The product is the minimum in which this path ends, and may not be the lowest.", "eV": {"r²SCAN+rVV10": -5.24, "HSE06-D3(BJ)": -5.36, "rev-vdW-DF2": -4.92, "RPBE": -2.51}, "agreement": "The slab's 3 methods with dispersion agree on the sign, and span 0.44 eV, or 8% of r²SCAN+rVV10's value. RPBE, without dispersion, has the same sign as r²SCAN+rVV10."}, {"quantity": "reaction energy to the lowest product found", "definition": "The same equation's energy, to the lowest product of a separate search over sites and conformers, which a learned potential proposed and DFT relaxed. No path to that product was calculated. This case's series take this value. Its route or site, before it relaxed: with the molecule's Sn brought to a Si atom bonded to three Si, and its N to a Si atom bonded to three Si, across the bond between those. In it Si50 is bonded to Si41, Si42, Si53 and Sn73; Si53 is bonded to N75, Si44, Si45 and Si50; Sn73 is bonded to N84, N93, N102 and Si50; N75 is bonded to C76, C74 and Si53.", "eV": {"r²SCAN+rVV10": -5.59, "HSE06-D3(BJ)": -5.69, "rev-vdW-DF2": -5.29, "RPBE": -2.98}, "agreement": "The slab's 3 methods with dispersion agree on the sign, and span 0.40 eV, or 7% of r²SCAN+rVV10's value. RPBE, without dispersion, has the same sign as r²SCAN+rVV10."}], "notes": ["HSE06-D3(BJ)'s exact exchange is on VASP's coarser grid (PRECFOCK = Fast). "], "states": {"about": "All of these are r²SCAN+rVV10's, unless a key names another method. An atom's number is its place in the cell, and a bonded neighbour is any atom within about 1.3 times the sum of the covalent radii, which at a saddle can be a mere contact. Energies count from the surface before the step, with any arriving gas far away. A slab's gap and edges are those of the whole thin slab at its k-points, surface states and underside included, so they aren't the material's own. Those points omit Γ, so they can overstate even the slab's gap, and serve only to compare states. Where a molecule has no bound empty level, its LUMO is a state of its box. The dipole is the whole cell's, and is positive where its positive end is on top. Bader's charges are left out where their basins were doubtful, and on a slab with covalent bonds between like atoms, where their signs can mislead. Hirshfeld's are on another scale, and are usually several times smaller. ", "in_order": [{"state": "the surface before the step", "is": "a minimum", "lengths_Å": {"Si50–Si53": 2.34}, "bonded_neighbours_Å": {"Si50": "Si53 2.34, Si42 2.38, Si41 2.38", "Si53": "Si45 2.33, Si44 2.33, Si50 2.34"}, "hirshfeld_charges_e": {"Si50": -0.08, "Si53": 0.1}, "gap_eV": {"r²SCAN+rVV10": 0.45, "HSE06-D3(BJ)": 0.8}, "band_edges_from_the_vacuum_eV": {"r²SCAN+rVV10": {"highest_filled": -5.35, "lowest_empty": -4.91}, "HSE06-D3(BJ)": {"highest_filled": -5.5, "lowest_empty": -4.7}}, "dipole_e_Å": -0.22}, {"state": "the arriving gas", "is": "a molecule of SnC₈H₂₄N₄", "lengths_Å": {"Sn73–N84": 2.04}, "bonded_neighbours_Å": {"Sn73": "N75 2.04, N102 2.04, N84 2.04, N93 2.04", "N84": "C85 1.45, C83 1.45, Sn73 2.04"}, "hirshfeld_charges_e": {"Sn73": 0.66, "N84": -0.2}, "homo_lumo_gap_eV": {"r²SCAN+rVV10": 3.87, "HSE06-D3(BJ)": 4.81}}, {"state": "the adsorbed complex", "is": "a minimum off the path, the lowest that was found with the gas whole and none of the step's bonds parted, which may lie at another site", "energy_eV": -2.09, "lengths_Å": {"Sn73–N84": 2.29, "N84–Si49": 1.93, "C83–Si49": 2.78}, "bonded_neighbours_Å": {"Si49": "N84 1.93, Si41 2.38, Si48 2.39, Si52 2.48", "Sn73": "N102 2.04, N75 2.06, N93 2.06, N84 2.29", "C83": "H88 1.09, H86 1.09, H87 1.10, N84 1.50", "N84": "C83 1.50, C85 1.50, Si49 1.93, Sn73 2.29"}, "hirshfeld_charges_e": {"Si49": 0.12, "Sn73": 0.62, "C83": -0.07, "N84": -0.11}, "gap_eV": {"r²SCAN+rVV10": 0.5, "HSE06-D3(BJ)": 0.83}, "dipole_e_Å": 0.53, "other_bonds_since_the_reactants": "Si49–N84 formed"}, {"state": "the path's start", "is": "no minimum, but the point from which DFT's free relaxation began, as the potential's search placed it", "energy_eV": -0.71, "lengths_Å": {"Sn73–Si50": 4.1, "N84–Si53": 3.42, "Sn73–N84": 2.07, "Si50–Si53": 2.36}}, {"state": "the path's end", "is": "a minimum", "energy_eV": -5.24, "lengths_Å": {"Sn73–Si50": 2.64, "N84–Si53": 1.75, "Sn73–N84": 3.63, "Si50–Si53": 2.39}, "bonded_neighbours_Å": {"Si50": "Si42 2.35, Si41 2.38, Si53 2.39, Sn73 2.64", "Si53": "N84 1.75, Si45 2.35, Si44 2.36, Si50 2.39", "Sn73": "N102 2.02, N93 2.06, N75 2.36, Si50 2.64", "N84": "C85 1.45, C83 1.46, Si53 1.75"}, "hirshfeld_charges_e": {"Si50": 0.01, "Si53": 0.13, "Sn73": 0.53, "N84": -0.17}, "gap_eV": {"r²SCAN+rVV10": 0.65, "HSE06-D3(BJ)": 0.99}, "dipole_e_Å": 0.56, "other_bonds_since_the_reactants": "Si55–N75 formed"}]}, "structures": {"about": "Positions in Å of the reacting groups and the atoms that hold them, with the vacuum along +z. The slab is periodic in its plane, so two bonded atoms may be printed a cell apart. The minima and saddles are r²SCAN+rVV10's.", "the path's start": "Si41 4.22 6.82 13.78; Si42 6.78 9.37 13.79; Si44 6.65 4.10 13.81; Si45 9.48 6.93 13.81; Si50 5.83 7.77 15.28; Si53 7.44 6.14 14.67; Si55 8.84 10.18 14.51; Sn73 6.70 7.16 19.24; C74 8.22 9.78 19.01; N75 7.03 9.06 18.59; C76 5.89 9.93 18.41; H77 8.05 10.39 19.92; H78 8.54 10.48 18.22; H79 9.05 9.10 19.22; H80 5.01 9.35 18.10; H81 6.09 10.67 17.63; H82 5.62 10.48 19.33; C83 7.43 4.40 18.35; N84 7.72 5.80 18.06; C85 9.16 6.04 18.04; H86 6.36 4.25 18.51; H87 7.96 4.02 19.24; H88 7.74 3.77 17.50; H89 9.64 5.39 17.29; H90 9.38 7.08 17.77; H91 9.65 5.83 19.01; C92 3.91 7.16 20.29; N93 4.76 6.57 19.28; C94 4.04 6.09 18.13; H95 3.19 6.41 20.66; H96 4.50 7.50 21.15; H97 3.32 8.02 19.92; H98 3.32 5.31 18.44; H99 4.72 5.63 17.41; H100 3.46 6.88 17.60; C101 7.48 5.85 21.86; N102 7.43 7.12 21.16; C103 7.10 8.20 22.06; H104 7.77 5.04 21.18; H105 6.53 5.57 22.33; H106 8.24 5.89 22.65; H107 7.00 9.15 21.52; H108 7.90 8.33 22.81; H109 6.17 8.03 22.63", "the path's end": "Si41 4.17 6.81 13.79; Si42 6.93 9.43 13.59; Si44 6.67 4.11 13.75; Si45 9.50 6.92 13.73; Si50 6.13 7.62 14.86; Si53 7.75 5.87 14.90; Si55 8.74 10.21 14.88; Sn73 6.57 8.78 17.19; C74 8.92 10.86 17.59; N75 7.93 10.59 16.52; C76 7.05 11.78 16.39; H77 8.40 11.09 18.53; H78 9.55 11.71 17.31; H79 9.56 9.99 17.73; H80 6.39 11.66 15.53; H81 7.66 12.68 16.22; H82 6.44 11.91 17.29; C83 7.10 5.10 17.47; N84 8.14 5.57 16.58; C85 9.41 4.92 16.86; H86 6.13 5.55 17.22; H87 7.34 5.36 18.51; H88 6.96 4.00 17.42; H89 9.38 3.83 16.68; H90 10.21 5.34 16.24; H91 9.69 5.07 17.91; C92 4.14 9.05 18.95; N93 4.90 9.74 17.92; C94 3.99 10.21 16.88; H95 3.44 8.31 18.53; H96 4.80 8.53 19.65; H97 3.54 9.77 19.53; H98 3.31 9.43 16.51; H99 4.55 10.59 16.01; H100 3.37 11.04 17.25; C101 8.74 7.65 19.04; N102 7.51 8.39 18.95; C103 7.27 9.22 20.11; H104 8.95 7.12 18.11; H105 8.69 6.91 19.86; H106 9.60 8.31 19.27; H107 6.46 9.93 19.94; H108 8.17 9.79 20.38; H109 7.01 8.60 20.98"}, "notes_on_the_results": {"doubts": ["Off the path, the search met a minimum at -3.88 eV in r²SCAN+rVV10, in which bonds have already changed (Sn73–N84 and Sn73–N102 parted). So there may be an easier way, and no value counts from it."]}, "run_times": ["search for the step's paths with the learned potential PET-MAD and D3(BJ) (109 atoms): 5,122 s on 16 vCPUs (AMD EPYC).", "first guesses at the step's saddles with the learned potential PET-MAD and D3(BJ) (109 atoms): 412 s on 16 vCPUs (Intel Xeon).", "searches for saddles and their ends with a learned potential, and not DFT, 3 runs (109 atoms): 40 to 364 s each on one shared H100.", "turning groups about their bonds, with no energies: 4 s on 4 vCPUs (AMD EPYC).", "relaxations with a learned potential, and not DFT, 2 runs (109 atoms): 56 to 61 s each on one shared H100.", "checks of the proposed structures with the learned potential PET-MAD and D3(BJ), 2 runs (109 atoms): 23 to 174 s each on 8 vCPUs (AMD EPYC, Intel Xeon).", "r²SCAN+rVV10 relaxation in VASP, with the learned potential PET-MAD choosing the steps, 8 runs (72 to 109 atoms): 471 to 2,363 s each on 32 vCPUs (AMD EPYC, Intel Xeon).", "r²SCAN+rVV10 single point in VASP, after a rough start in RPBE, 11 runs (72 to 109 atoms): 1,041 to 2,765 s each on 32 vCPUs (AMD EPYC, Intel Xeon).", "r²SCAN+rVV10 relaxation of a molecule in VASP, with the learned potential PET-MAD choosing the steps, 3 runs (37 atoms): 1,266 to 3,261 s each on 8 vCPUs (AMD EPYC).", "r²SCAN+rVV10 single point of a molecule in VASP, after a rough start in RPBE (37 atoms): 3,541 s on 8 vCPUs (AMD EPYC).", "r²SCAN+rVV10 search for saddles and their ends in VASP, with the learned potential PET-MAD choosing the steps (109 atoms): 4,143 s on 32 vCPUs (Intel Xeon).", "r²SCAN+rVV10 relaxation in VASP, by a preconditioned L-BFGS (109 atoms): 1,740 s on 32 vCPUs (AMD EPYC).", "search for the lowest product with the learned potential PET-MAD and D3(BJ) (109 atoms): 617 s on 16 vCPUs (AMD EPYC).", "rev-vdW-DF2 single point in VASP, after a rough start in RPBE, 4 runs (72 to 109 atoms): 996 to 1,323 s each on 16 vCPUs (AMD EPYC, Intel Xeon).", "RPBE single point in VASP, after a rough start in RPBE, 4 runs (72 to 109 atoms): 459 to 735 s each on 16 vCPUs (AMD EPYC, Intel Xeon).", "HSE06-D3(BJ) single point in VASP, after a rough start in RPBE, 4 runs (72 to 109 atoms): 1,364 to 2,353 s each on 32 vCPUs (AMD EPYC, Intel Xeon).", "rev-vdW-DF2 single point of a molecule in VASP, after a rough start in RPBE (37 atoms): 3,101 s on 8 vCPUs (AMD EPYC).", "RPBE single point of a molecule in VASP, after a rough start in RPBE (37 atoms): 1,656 s on 8 vCPUs (AMD EPYC).", "HSE06-D3(BJ) single point of a molecule in VASP, after a rough start in RPBE (37 atoms): 210 s on 8 vCPUs (AMD EPYC).", "r²SCAN+rVV10 force constants by finite differences in VASP, 3 runs (72 to 109 atoms): 2,842 to 22,089 s each on 32 vCPUs (AMD EPYC, Intel Xeon).", "r²SCAN+rVV10 force constants by finite differences in VASP (37 atoms): 10,683 s on 8 vCPUs (AMD EPYC)."]}